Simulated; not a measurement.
{"formula": "BaSrMnWO6", "space_group": "F-43m", "property": "relaxed structure and formation energy", "method": {"name": "r²SCAN+U (U = 1.7 eV on Mn and 3 eV on W)", "program": "dft", "known_error": "On oxides and halides with a U in our tests, it missed measured formation enthalpies by 0.03 eV per atom and volumes by 1% on average. Its competing phases and elements may have used any of our builds. Put on one zero, their energies agreed within 0.13 meV per atom in nine of ten, but about one magnetic run in fifty ended in another state."}, "notes": ["The values with spin–orbit coupling rest on a further run, with no atom moved and the spins started along c. All the others leave it out.", "The hull is built from a list of measured and predicted phases of these elements, in the same method. Most of those were relaxed by a learned potential and then loosely by DFT, which in a few left the potential's cell as it was.", "The energies of the metals with a U, and of O₂, F₂ and Cl₂, each have a shift that is fitted to measured formation enthalpies.", "The formation energy is relative to bcc Ba, fcc Sr (ferromagnetic in r²SCAN, unlike the real metal; the moments lower that metal by about 8 meV per Sr atom), Mn's fitted energy, W's fitted energy and O₂'s fitted energy.", "Our list of phases has no other structure of this formula, so none was compared.", "The relaxed crystal is itself among the listed phases, one from the Materials Project.", "Its gap is called direct or indirect in the zone of the magnetic cell, which is twice as large as the crystal's primitive cell and folds its bands.", "The formation energy isn't corrected for spin–orbit coupling.", "In our tests on oxides of divalent Mn or Ni, the gap in r²SCAN with a U was mostly too narrow, by up to 1.8 eV.", "r²SCAN+U can choose the wrong magnetic order, or give one to a crystal that really has none."], "caution": "Some of these results are doubtful; see the notes after them.", "structure": {"cell": {"a": 8.142}, "sites": [["Ba", "4a", 0, 0, 0], ["Sr", "4b", 0.5, 0.5, 0.5], ["Mn", "4c", 0.25, 0.25, 0.25], ["W", "4d", 0.75, 0.75, 0.75], ["O", "24g", 0.5141, 0.25, 0.25]], "relaxed_in": "r²SCAN+U (U = 1.7 eV on Mn and 3 eV on W)", "before_relaxation": {"source": "a calculated one from the Materials Project", "space_group": "F-43m", "cell": {"a": 8.259}, "sites": [["Ba", "4a", 0, 0, 0], ["Sr", "4b", 0.5, 0.5, 0.5], ["Mn", "4c", 0.25, 0.25, 0.25], ["W", "4d", 0.75, 0.75, 0.75], ["O", "24g", 0.5134, 0.25, 0.25]]}}, "values": {"formation_energy_eV_per_atom": -2.769, "energy_above_hull_meV_per_atom": 19, "band_gap_eV": 2.18, "gap_is_direct": true, "least_direct_gap_eV": 2.18, "density_g_per_cm3": 6.89, "volume_Å3_per_atom": 13.49, "magnetic_order": "antiferromagnetic", "kind_of_order_is_decided_in_this_method": true, "net_moment_μB_per_formula_unit": 0.0, "band_gap_with_spin_orbit_eV": 2.15, "dimensions_of_bonding": 3, "is_polar": false, "nearest_neighbours_Å": {"W–O": 1.92, "Mn–O": 2.15, "Ba–O": 2.88, "Sr–O": 2.88}, "neighbours": {"Ba": "12 O at 2.88 Å [BaO₁₂ cuboctahedron]", "Sr": "12 O at 2.88 Å [SrO₁₂ cuboctahedron]", "Mn": "6 O at 2.15 Å [MnO₆ octahedron]", "W": "6 O at 1.92 Å [WO₆ octahedron]", "O": "1 W at 1.92 Å, 1 Mn at 2.15 Å (W–O–Mn 180°), 2 Sr at 2.88 Å and 2 Ba at 2.88 Å"}, "shortest_distances_of_other_pairs_Å": {"Ba–Mn": 3.53, "Ba–W": 3.53, "Sr–Mn": 3.53, "Sr–W": 3.53}, "lowest_mixture_of_other_formulas": [{"formula": "Ba2MnWO6", "space_group": "Fm-3m", "share_of_atoms": 0.5, "formation_energy_eV_per_atom": -2.792}, {"formula": "Sr2MnWO6", "space_group": "P2_1/c", "share_of_atoms": 0.5, "formation_energy_eV_per_atom": -2.785, "structure_is_from": "the Materials Project"}], "energy_above_that_mixture_meV_per_atom": 19}, "notes_on_the_results": {"notes": ["A learned potential took the relaxation's first steps, and DFT finished it. Its relaxation looked for no distortion of lower symmetry, except any that an order of spins or orbitals brings. A separate calculation of its harmonic phonons, in the same method, gave an imaginary mode. That may mean that the crystal would distort at 0 K, but in a metal or a magnet it can also be only an error of that calculation. These values are for the structure as given.", "Through its 12 O, Ba shares faces with 6 Sr, 4 Mn and 4 W, and corners with 12 Ba. Through its 12 O, Sr shares faces with 6 Ba, 4 Mn and 4 W, and corners with 12 Sr. Through its 6 O, Mn shares faces with 4 Ba and 4 Sr, and corners with 6 W. Through its 6 O, W shares faces with 4 Ba and 4 Sr, and corners with 6 Mn.", "Occupations of the d shells' natural orbitals, out of 1 for each spin, with U = 1.7 eV on Mn and 3 eV on W: Mn, majority 0.99 × 5 and minority 0.09 × 2, 0.04 × 3; W, 0.40 × 2, 0.35 × 3 in both spins."]}, "run_times": {"relaxation_and_ground_state": ["r²SCAN+U single point, 6 runs (spin-polarised): from 9 s (10 atoms, 4×4×4 k-mesh, light settings) to 27 s (10 atoms, 8×8×8 k-mesh) on 4 vCPUs (AMD EPYC), summing to 1.7 min.", "r²SCAN+U single point (20 atoms, 256 k-points, spin-polarised): 28 s on 16 vCPUs (AMD EPYC).", "r²SCAN+U relaxation (10 atoms, 4×4×4 k-mesh, spin-polarised, 5 steps): 18 s on 4 vCPUs (AMD EPYC).", "r²SCAN+U single point with band energies, 2 runs (20 atoms, 256 k-points, spin-polarised): 37 s (bands at 39 k-points) and 38 s (bands at 28 k-points) on 16 vCPUs (AMD EPYC).", "r²SCAN+U single point with band energies (20 atoms, 25 k-points, bands at 8 k-points, spin-polarised): 25 s on 4 vCPUs (AMD EPYC).", "r²SCAN+U+SOC single point with band energies (20 atoms, 25 k-points, bands at 8 k-points): 62 s on 16 vCPUs (AMD EPYC).", "Together these used 54 vCPU-minutes."]}}